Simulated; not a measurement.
{"formula": "SrHf(BO3)2", "space_group": "R-3", "property": "Seebeck coefficient against doping and temperature", "of": {"carriers": "holes"}, "method": {"name": "Boltzmann equation at a constant relaxation time, on r²SCAN's bands with spin–orbit coupling", "program": "The DFT code and BoltzTraP2 26.3.1", "known_error": "In our only tests with gaps over 1 eV in r²SCAN, on three oxides and TiCoSb, whose gaps reach 2.2 eV, it fell short of all 14 measured coefficients, typically by a third."}, "notes": ["BoltzTraP2 interpolated the bands from 162 k-points that symmetry leaves distinct, and misses further points near the edges by about 1 meV.", "Each mass is that of one parabolic band with as many holes and the same conductivity or Seebeck coefficient.", "The values without an axis are for grains of all orientations side by side.", "While one sign of carrier conducts, the coefficient depends on how the relaxation time changes with energy, and not on its length. The second set of values has scattering in proportion to the density of states, which in doped crystals missed measurements by more, nearly always falling short, and sometimes had the wrong sign.", "Doping only moves the Fermi level in the static crystal's bands, which is crude at 10²¹ per cm³. Phonon drag and polarons are left out, and whether the crystal can be so doped or so heated isn't calculated.", "The remaining notes are on the crystal's structure and ground state.", "The gap in r²SCAN is typically 20 to 30% too narrow, by our tests."], "caution": "Some of these results are doubtful; see the notes after them.", "structure": {"cell": {"a": 5.033, "c": 16.597}, "sites": [["Sr", "3a", 0, 0, 0], ["Hf", "3b", 0, 0, 0.5], ["B", "6c", 0, 0, 0.2395], ["O", "18f", 0.0361, 0.4272, 0.9075]], "relaxed_in": "r²SCAN", "starting_structure": "a calculated one, made by putting other elements into a structure from the Materials Project or the Crystallography Open Database and relaxing it with the learned potential PET-OMat"}, "values": {"net_doping_per_cm3": [1e+18, 1e+19, 1e+20, 1e+21], "seebeck_coefficient_microvolt_per_K": {"300 K": [686, 488, 294, 126], "600 K": [779, 580, 383, 191], "900 K": [821, 623, 425, 228]}, "seebeck_coefficient_with_scattering_by_density_of_states_microvolt_per_K": {"300 K": [616, 418, 224, 56], "600 K": [711, 512, 315, 124], "900 K": [765, 567, 369, 173]}, "seebeck_coefficient_by_axis_microvolt_per_K": {"a": {"300 K": [689, 491, 297, 129], "600 K": [781, 583, 385, 194], "900 K": [823, 625, 426, 230]}, "c": {"300 K": [675, 477, 282, 112], "600 K": [766, 567, 370, 179], "900 K": [811, 613, 415, 219]}}, "conductivity_over_relaxation_time_1e18_per_ohm_m_s": {"300 K": [0.013, 0.13, 1.3, 11], "600 K": [0.0081, 0.081, 0.8, 7.1], "900 K": [0.0053, 0.053, 0.53, 4.8]}, "conductivity_over_relaxation_time_by_axis_1e18_per_ohm_m_s": {"a": {"300 K": [0.016, 0.16, 1.6, 14], "600 K": [0.01, 0.1, 1.0, 9.0], "900 K": [0.0068, 0.068, 0.67, 6.2]}, "c": {"300 K": [0.0067, 0.067, 0.66, 5.1], "600 K": [0.0038, 0.038, 0.37, 3.2], "900 K": [0.0023, 0.023, 0.23, 2.1]}}, "fermi_level_below_the_valence_band_top_eV": {"300 K": [-0.14, -0.08, -0.02, 0.06], "600 K": [-0.36, -0.24, -0.12, 0.01], "900 K": [-0.6, -0.42, -0.24, -0.06]}, "conductivity_mass_in_electron_masses": {"300 K": [2.2, 2.2, 2.2, 2.6], "600 K": [3.5, 3.5, 3.5, 4.0], "900 K": [5.3, 5.3, 5.3, 5.8]}, "seebeck_mass_in_electron_masses": {"300 K": [4.5, 4.5, 4.5, 4.8], "600 K": [4.6, 4.6, 4.6, 4.5], "900 K": [4.2, 4.2, 4.2, 4.1]}, "highest_power_factor_over_relaxation_time_1e10_W_per_m_K2_s": {"300 K": 18, "600 K": 26, "900 K": 25}, "doping_at_that_power_factor_per_cm3": {"300 K": 7e+20, "600 K": 1e+21, "900 K": 1e+21}, "seebeck_coefficient_at_that_power_factor_microvolt_per_K": {"300 K": 148, "600 K": 191, "900 K": 228}, "gap_of_these_bands_eV": 5.84}, "ground_state": {"method": "r²SCAN", "program": "dft", "energy_above_hull_meV_per_atom": 0, "magnetic_order": "none"}, "notes_on_the_results": {"notes": ["The bands have a gap of 5.84 eV, against a gap of 5.87 eV without spin–orbit coupling.", "Within 0.3 eV of their top, the valence bands have maxima at the zone-boundary point k = (0, 0.5, 1) (3 valleys), at Γ (one valley, 0.10 eV lower) and at a point near k = (0.32, −0.2, 0.81) (6 valleys, 0.28 eV lower). Here k is in the reciprocal axes of the conventional cell. Valleys with a barrier of under 15 meV between them count as one.", "The highest power factor is sought among the dopings of 10¹⁷ to 10²¹ per cm³ that give the coefficient the carriers' own sign, and leave the Fermi level within 0.5 eV of the gap. At 600 and 900 K it is still rising at one of those limits."]}, "run_times": {"this_property": ["r²SCAN+SOC single point with band energies, 2 runs (10 atoms, 81 k-points): 13 s (bands at 56 k-points) and 32 s (bands at 142 k-points) on 16 vCPUs (Intel Xeon).", "BoltzTraP2, band interpolation and Boltzmann transport (10 atoms, 12 bands, 162 irreducible k-points): 7 s on 4 vCPUs (AMD EPYC).", "BoltzTraP2, band interpolation and search for valleys (10 atoms, 12 bands, 162 irreducible k-points): 2 s on 4 vCPUs (AMD EPYC).", "Together these used 13 vCPU-minutes."]}}